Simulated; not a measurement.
{"formula": "Ba4Sr5Au2", "space_group": "P2/m", "property": "one free layer's structure and bands, and the energy to peel it off the crystal", "method": {"name": "r²SCAN+rVV10", "program": "dft", "known_error": "In our tests its exfoliation energies lay within the wide scatter of measurements for three crystals and 35% under the one measurement for a fourth, and of gapless layers only graphene has been compared, whose work function it put 0.3 eV too low."}, "notes": ["The layer's values leave out spin–orbit coupling.", "The layer was relaxed with about 14 Å of vacuum between its images, keeping its symmetry, and wasn't tested for distortions or unstable vibrations. Its cell is converged to about 0.3% by its stress, with any steps made between relaxations in fixed cells.", "The space group and the ground state are the bulk crystal's, as are the sizes of the errors in the later notes, though their warnings about the method hold for the layer too."], "caution": "Some of these results are doubtful; see the notes after them.", "structure": {"free_layer": {"layer_group_in_its_standard_setting": "p2/m11", "cell": {"a": 4.492, "b": 7.475, "gamma": 90.0}, "columns": ["element", "x", "y", "height_Å"], "atoms": [["Ba", 0.0, 0.4821, -6.163], ["Ba", 0.0, 0.9899, -3.744], ["Ba", 0.0, 0.0101, 3.744], ["Ba", 0.0, 0.5179, 6.163], ["Sr", 0.5, 0.971, -7.396], ["Sr", 0.5, 0.4995, -2.227], ["Sr", 0.5, 0.0, 0.0], ["Sr", 0.5, 0.5005, 2.227], ["Sr", 0.5, 0.029, 7.396], ["Au", 0.5, 0.7284, -4.889], ["Au", 0.5, 0.2716, 4.889]], "relaxed_in": "r²SCAN+rVV10"}, "bulk_crystal": {"cell": {"a": 7.414, "b": 4.472, "c": 17.901, "beta": 100.11}, "sites": [["Ba", "2m", 0.1068, 0, 0.2114], ["Ba", "2m", 0.3269, 0, 0.6474], ["Sr", "1b", 0, 0.5, 0], ["Sr", "2n", 0.2194, 0.5, 0.4276], ["Sr", "2n", 0.445, 0.5, 0.8738], ["Au", "2n", 0.3939, 0.5, 0.2787]], "relaxed_in": "r²SCAN+rVV10", "starting_structure": "a calculated one from the Alexandria database"}}, "values": {"exfoliation_energy_meV_per_Å2": 40.0, "exfoliation_energy_meV_per_atom": 120, "layer_band_gap_eV": 0.0, "layer_states_at_fermi_level_per_eV_per_atom": 1.12, "layer_work_function_eV": 2.53, "layer_magnetic_order": "none", "layer_thickness_between_outermost_nuclei_Å": 14.79, "layer_strain_when_freed_percent": {"least": 0.5, "greatest": 0.8}, "layer_spacing_in_the_crystal_Å": 17.62, "shortest_contact_between_layers_Å": 4.47}, "ground_state": {"method": "r²SCAN+rVV10", "program": "dft", "energy_above_hull_meV_per_atom": 78, "magnetic_order": "none", "kind_of_order_is_decided_in_this_method": false}, "notes_on_the_results": {"notes": ["Those differ slightly, which adds to the error of any difference between the runs, and can by itself fail a check.", "The shortest contact between the crystal's layers is Ba–Sr, which may be partly a chemical bond, unlike those in the van der Waals crystals of our tests.", "The remaining notes are on the crystal's structure and ground state.", "A rougher run with a net moment of 1 μB held in the primitive cell lay 10.0 meV per atom lower, so a state with moments probably lies lower."]}, "run_times": {"this_property": ["r²SCAN+rVV10 single point, 11 runs (11 atoms): from 22 s (104 k-points, cell with vacuum) to 2.6 min (416 k-points) on 16 vCPUs, summing to 12 min.", "r²SCAN+rVV10 single point (11 atoms, 104 k-points, cell with vacuum): 56 s on 16 vCPUs (AMD EPYC).", "r²SCAN+rVV10 relaxation in a fixed cell, 4 runs (11 atoms, 104 k-points, spin-polarised, cell with vacuum): from 1.9 min (4 steps) to 3.6 min (5 steps) on 16 vCPUs, summing to 11 min.", "r²SCAN+rVV10 single point with band energies (11 atoms, 104 k-points, bands at 84 k-points, cell with vacuum): 48 s on 16 vCPUs (Intel Xeon).", "Together these used 6.6 vCPU-hours."]}}